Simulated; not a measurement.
{"formula": "Yb4Ni10Ga21", "space_group": "C2/m", "property": "orbital make-up of the electronic states", "method": {"name": "r²SCAN, with Löwdin's projections of the states", "program": "our DFT code", "known_error": "In our tests on 61 crystals, our DFT code and VASP agreed within 0.05 eV on a centre and 1 point on a share nine times in ten, but another choice of orbitals often changes a share by 10 to 60% of itself, and typically moves a centre by 0.1 eV, or by 0.3 for an early metal's d and 0.7 for a metal's p."}, "notes": ["Our DFT code projects the states on free atoms' orbitals, made orthogonal by Löwdin's method, and our own script averages over energy, so counts and shares are approximate.", "A shell's centre is the mean energy of the middle 80% of its filled states, over all its element's atoms, and its marks are the means around their 10% and 90% points. Its count includes its share of the bonds, so a formally empty shell has one too.", "Energies are from the Fermi level, and states are counted down to −12 eV, or −17 for Yb 5d, Ga 4s and Ga 4p. A shell may have gaps between its marks, so its centre is a mean and needn't be a level. Weight in a distant band can pull a mark far out, and the centre too.", "Densities of states are of both spins, and are converged to about 5%, except beside narrow peaks and in dips. Those at the Fermi level are averaged over about 0.1 eV, so beside a steep edge they take in its tail.", "The rest of the states lies in shells that aren't named, such as most elements' outer s, or in no orbital, as between the atoms. Most metals' empty p shells aren't projected on, so their neighbours' counts and shares take in part of that weight.", "The d shell of Yb is wide enough to take in part of the neighbours' states, so its weight in the filled states and at the Fermi level can be too high.", "These states are calculated without spin–orbit coupling, which would split Yb 4f.", "The remaining notes are on the crystal's structure and ground state.", "One compound that might be among its lowest competing phases, Yb₂Ni₅Ga₅ (structure by analogy, space group Pm, with 36 atoms in its primitive cell), went uncalculated, so the energy above the hull may be too low.", "r²SCAN binds trivalent Yb too weakly, by about 0.6 eV for each Yb atom beyond its usual error, and divalent YbCl₂ by 0.4, in our tests against measurement. It also puts Yb's filled 4f levels too high, which narrows the gap of a compound of divalent Yb or closes it."], "caution": "The crystal's structure or ground state is in some doubt; see the notes after the results.", "values": {"filled_shells": {"Yb 5d": {"electrons_per_atom": 2.4, "centre_eV": -3.71, "lower_mark_eV": -8.5, "upper_mark_eV": -0.6}, "Yb 4f": {"electrons_per_atom": 13.6, "centre_eV": -0.36, "lower_mark_eV": -0.5, "upper_mark_eV": -0.3}, "Ni 3d": {"electrons_per_atom": 8.9, "centre_eV": -2.09, "lower_mark_eV": -3.4, "upper_mark_eV": -1.0}, "Ga 4s": {"electrons_per_atom": 1.0, "centre_eV": -6.62, "lower_mark_eV": -10.1, "upper_mark_eV": -2.4}, "Ga 4p": {"electrons_per_atom": 2.1, "centre_eV": -3.73, "lower_mark_eV": -8.5, "upper_mark_eV": -0.8}}, "states_at_the_fermi_level_per_eV_per_atom": 0.46, "mean_states_per_eV_per_atom_in_ranges_from_the_fermi_level": {"−1.5 to 0 eV": 1.63, "−0.3 to 0 eV": 1.31, "0 to 0.3 eV": 0.35, "0 to 1.5 eV": 0.27}, "shares_at_the_fermi_level_percent": {"Yb 4f": 32, "Ga 4p": 28, "Ni 3d": 23, "Yb 5d": 9, "Ga 4s": 5, "the rest": 3}, "states_at_the_fermi_level_per_eV_per_atom_of_its_element": {"Yb 5d": 0.35, "Yb 4f": 1.29, "Ni 3d": 0.37, "Ga 4s": 0.04, "Ga 4p": 0.21}}, "structure": {"cell": {"a": 20.747, "b": 4.033, "c": 15.284, "beta": 124.91}, "sites": [["Yb", "4i", 0.2705, 0, 0.6765], ["Yb", "4i", 0.3805, 0, 0.1671], ["Ni", "4i", 0.0007, 0, 0.6842], ["Ni", "4i", 0.1521, 0, 0.3882], ["Ni", "4i", 0.2502, 0, 0.8851], ["Ni", "4i", 0.3692, 0, 0.3975], ["Ni", "4i", 0.476, 0, 0.8951], ["Ga", "2a", 0, 0, 0], ["Ga", "4i", 0.0395, 0, 0.8674], ["Ga", "4i", 0.1025, 0, 0.4988], ["Ga", "4i", 0.1147, 0, 0.2041], ["Ga", "4i", 0.1259, 0, 0.6945], ["Ga", "4i", 0.2035, 0, 0.0036], ["Ga", "4i", 0.2538, 0, 0.2072], ["Ga", "4i", 0.2992, 0, 0.4972], ["Ga", "4i", 0.3827, 0, 0.9472], ["Ga", "4i", 0.4351, 0, 0.7062], ["Ga", "4i", 0.494, 0, 0.4089]], "relaxed_in": "r²SCAN", "starting_structure": "a calculated one from the Materials Project"}, "ground_state": {"method": "r²SCAN", "program": "our DFT code", "energy_above_hull_meV_per_atom": 20, "magnetic_order": "none"}, "notes_on_the_results": {"notes": ["Within 1.5 eV of the Fermi level the density of states, per eV and atom and averaged over about 0.1 eV, is highest (6.25) at −0.35 eV. It stays above half of that from −0.47 to −0.23 eV. Within 1.5 eV of the Fermi level it is lowest (0.21) at +0.80 eV.", "The remaining notes are on the crystal's structure and ground state.", "Spin–orbit coupling takes the ground state's density of states at the Fermi level from 0.46 to 0.71 per eV per atom. So large a change may come from a sharp peak, and is then unreliable."]}, "run_times": {"this_property": ["Our DFT code, r²SCAN single point with density of states (35 atoms, 9×9×9 k-mesh, 17×17×17 k-mesh for the density of states): 74 min on 16 vCPUs (Intel Xeon)."]}}